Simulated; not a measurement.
{"formula": "NbC", "space_group": "Fm-3m", "property": "the optical frequencies, with the atoms that move in each", "method": {"name": "lattice dynamics at Γ, starting from the crystal as relaxed in r²SCAN+D3", "program": "our DFT code", "run_in": "r²SCAN+D3", "as_run": ["Our DFT code calculated the vibrations at Γ by perturbation theory in r²SCAN+D3, for the relaxed crystal."], "in_general": "The harmonic frequencies at the zone centre of the primitive cell are calculated in the ground state's own method and magnetic order, for a metal or an insulator. They leave out the longitudinal shift, anharmonicity and the rest of the zone, so they can't show that a crystal is stable. Against 15 or more crystals' measurements, r²SCAN's and HSE06's highest frequency was typically 2 or 3% off, more if soft. Our DFT code gives the force constants, or VASP the forces on displaced atoms, from which our own scripts take them. The scripts impose the crystal's symmetry and the acoustic sum rule, and find the modes."}, "notes": ["Our DFT code calculated the vibrations at Γ by perturbation theory in r²SCAN+D3, for the relaxed crystal."], "structure": {"cell": {"a": 4.466}, "sites": [["Nb", "4a", 0, 0, 0], ["C", "4b", 0.5, 0.5, 0.5]], "relaxed_in": "r²SCAN+D3", "starting_structure": "a measured one from the Crystallography Open Database"}, "values": {"lowest_optical_vibration_at_Γ_in_cm⁻¹": 522, "highest_vibration_at_Γ_without_the_longitudinal_shift_in_cm⁻¹": 522}, "notes_on_the_results": {"notes": ["Optical vibrations at Γ in cm⁻¹: 522 (×3). Its kinetic energy is 89% C and 11% Nb.", "Each element's frequency in cm⁻¹, if one of its atoms moved in every primitive cell, all in step, with the other atoms held, as a root mean square over sites and directions: Nb 177 and C 492. That leaves out the forces between an atom and its own copies, the nearest 3.2 Å away, so an atom that moved alone could be far faster. The root mean square of all the frequencies at Γ, with the three acoustic ones as zero, is 369 cm⁻¹."]}, "run_times": {"this_calculation": ["Our DFT code, r²SCAN+D3 DFPT Γ-point phonons with their ground state (2 atoms, 21×21×21 k-mesh): 15 s on 16 vCPUs (Intel Xeon)."]}}